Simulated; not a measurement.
{"formula": "Sc3Zr2Sb3", "space_group": "P6_3/mcm", "property": "Bader charges", "method": {"name": "r²SCAN, with Bader's analysis of the density", "program": "our DFT code", "known_error": "In our tests on over 100 crystals, our DFT code's and VASP's mean charges of an element differed by 0.01 e in the median, and by about 0.3 e at most, in perchlorates, where our DFT code's match a calculation with all the electrons."}, "notes": ["A Bader charge is not an oxidation state: in a salt it's usually smaller, and in an alloy it also counts how the atoms share the space.", "Our own script averages the atoms' charges, and gives any maximum of the density on a bond between two like atoms of a non-metal or metalloid to those atoms.", "Electrons between the atoms, as in an electride, count as an atom's unless the density has a maximum there.", "The values leave out spin–orbit coupling."], "structure": {"cell": {"a": 8.508, "c": 5.831}, "sites": [["Sc", "6g", 0.256, 0, 0.25], ["Zr", "4d", "1/3", "2/3", 0], ["Sb", "6g", 0.6182, 0, 0.25]], "relaxed_in": "r²SCAN", "starting_structure": "a calculated one from the Alexandria database"}, "values": {"mean_charges_e": {"Sc": 1.33, "Zr": 0.94, "Sb": -1.96}, "mean_basin_volumes_Å3": {"Sc": 14.6, "Zr": 17.3, "Sb": 34.8}}, "ground_state": {"method": "r²SCAN", "program": "our DFT code", "energy_above_hull_meV_per_atom": 0, "magnetic_order": "none"}, "run_times": {"this_property": ["Our DFT code, r²SCAN single point with Bader charges (16 atoms, 324 k-points): 48 s on 4 vCPUs (AMD EPYC)."]}}